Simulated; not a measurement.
{"material": "amorphous Si₃₉Zr₃₁Ta₃₀ oxide", "nominal_atomic_percent": {"O": 68.25, "Si": 12.38, "Ta": 9.52, "Zr": 9.84}, "how_its_cells_were_made": "The learned potential PET-MAD-S 1.6 cooled 6 melts of about 103 atoms (starting temperature 4400 to 4500 K) at 96 to 99 K/ps, with its pressure corrected to DFT's, to 45% of their starting temperature, and then to 300 K in a few ps. VASP, in r²SCAN+rVV10 without spin, then relaxed each glass's atoms and volume at 0 K. Springs kept the hot anions from pairing. So fast a quench leaves more disorder than a real glass has, and the composition may really crystallise or unmix.", "cell": "Number 2 of 6. One cell's values scatter about the glass's.", "atoms_in_the_cell": {"O": 71, "Si": 13, "Ta": 10, "Zr": 10}, "structure": {"method": "A learned potential's quench, last relaxed in r²SCAN+rVV10 by our DFT code.", "cubic_cell_side_angstrom": 11.348, "positions_angstrom": {"O": [[11.1, 0.81, 5.33], [3.27, 9.12, 4.42], [5.73, 9.86, 5.19], [6.93, 5.89, 1.04], [7.38, 4.53, 10.33], [6.92, 0.06, 6.91], [5.92, 3.16, 3.28], [6.85, 0.84, 4.36], [9.67, 9.98, 3.41], [1.23, 4.03, 10.72], [11.22, 2.52, 3.15], [9.55, 6.25, 3.77], [1.35, 3.28, 5.67], [9.19, 1.35, 7.26], [2.4, 6.35, 10.6], [4.64, 0.8, 5.74], [9.11, 3.14, 9.25], [3.78, 8.85, 6.88], [8.98, 7.57, 10.96], [4.16, 2.22, 1.27], [10.97, 7.6, 1.41], [4.55, 11.17, 0.87], [8.38, 3.87, 2.4], [5.58, 7.94, 2.67], [2.31, 9.83, 1.92], [4.03, 3.22, 6.64], [8.26, 6.13, 8.67], [2.34, 0.86, 10.68], [8.13, 4.56, 6.48], [11.27, 1.55, 8.99], [2.06, 0.87, 6.92], [6.72, 8.6, 0.24], [1.32, 7.91, 8.83], [7.13, 10.15, 2.33], [2.67, 0.33, 3.65], [8.56, 11.04, 9.05], [0.37, 0.34, 1.63], [11.13, 6.26, 10.36], [8.9, 2.64, 4.64], [6.54, 2.63, 8.11], [1.85, 6.27, 6.07], [3.15, 3.1, 3.72], [9.43, 10.16, 0.91], [5.78, 4.95, 8.18], [3.8, 4.7, 0.78], [0.77, 9.7, 3.77], [9.56, 5.4, 0.9], [9.18, 10.09, 6.67], [10.3, 2.48, 0.63], [3.87, 4.46, 9.71], [1.18, 5.11, 8.42], [7.05, 2.25, 1.05], [10.7, 3.29, 7.12], [1.31, 10.39, 8.76], [0.68, 9.44, 11.1], [6.96, 11.25, 10.95], [4.97, 2.06, 10.09], [6.92, 5.91, 3.92], [8.73, 0.88, 2.46], [0.41, 9.02, 6.29], [10.51, 6.26, 6.94], [8.45, 7.52, 6.08], [10.31, 9.01, 9.16], [8.16, 7.82, 2.3], [5.05, 6.69, 10.54], [5.04, 7.33, 5.16], [10.76, 4.65, 5.09], [2.85, 2.45, 8.84], [7.51, 8.48, 9.05], [4.44, 5.59, 3.24], [1.67, 2.39, 1.31]], "Si": [[0.12, 1.95, 1.61], [4.52, 8.84, 5.45], [3.87, 5.69, 10.8], [6.04, 0.07, 5.55], [8.69, 10.62, 2.3], [6.81, 8.61, 1.85], [1.15, 5.48, 10.02], [8.42, 11.29, 7.49], [5.48, 6.7, 3.75], [10.06, 2.32, 8.22], [10.23, 6.77, 0.25], [0.55, 9.16, 9.54], [2.33, 10.08, 3.55]], "Ta": [[0.71, 4.9, 6.61], [10.79, 2.65, 4.95], [1.66, 0.9, 8.74], [4.76, 3.29, 8.34], [9.17, 5.88, 5.57], [7.64, 2.21, 3.27], [8.19, 5.91, 2.45], [5.72, 1.11, 0.17], [4.33, 3.8, 2.57], [7.56, 4.28, 8.31]], "Zr": [[2.87, 2.95, 10.93], [2.7, 0.47, 1.37], [7.05, 6.71, 10.46], [0.08, 9.54, 1.65], [1.94, 8.07, 6.99], [10.64, 10.24, 5.21], [8.63, 3.53, 0.31], [3.03, 1.88, 5.43], [8.27, 9.73, 10.49], [9.07, 7.88, 7.96]]}}, "density": {"method": "The volume that VASP's r²SCAN+rVV10 gave after the learned potential's quench.", "known_error": "It was 4% from the measured density (root mean square) in 45 oxide glasses and dense films.", "g_per_cm3": 4.8}, "thermal_conductivity": {"method": "Calculated by the harmonic theory of Allen and Feldman, in r²SCAN+rVV10 without spin, by our plane-wave PAW DFT code. That relaxed the cell's atoms again at its volume, to 0.003 eV/Å, and found its force constants by perturbation theory, at 500 eV and Γ. They were interpolated to 4×4×4 wavevectors, with the long-ranged forces of the Born charges. A mode's diffusivity sums its couplings to the others by the heat flux, and we gave that sum's delta function a Gaussian's standard deviation of 1.2 meV, which is four spacings of the lower half of the modes. The modes have Bose–Einstein statistics, and the structure is frozen at every temperature. Anharmonicity, the long free paths of sound waves, any electrons' heat and a film's interfaces are left out.", "known_error": "It usually reads low, and it failed its check on films. For about 55 bulk oxide glasses at room temperature, it gave a median 0.8 of the measured value, and 0.65 to 1.1 for eight in ten. About a quarter of those were measured as diffusivities, which we multiplied by our own heat capacities. For 19 oxide and nitride films the median was 0.8 too, but that range was 0.5 to 1.6, and it predicted the changes between one laboratory's films no better than assuming none. In–Zn and In–Ga–Zn oxides read 0.45 to 0.75, and no oxide of Hf or Zr could be checked. Other temperatures are nearly unchecked, and the cold values can be much lower still, as Si₃N₄'s was at 100 K.", "at_300_k_w_per_m_k": 0.683, "along_x_y_and_z_at_300_k_w_per_m_k": [0.709, 0.661, 0.678], "by_temperature_w_per_m_k": {"100 K": 0.348, "150 K": 0.477, "200 K": 0.568, "250 K": 0.634, "300 K": 0.683, "400 K": 0.749, "500 K": 0.789, "600 K": 0.815}}, "dielectric_response": {"method": "Perturbation theory in r²SCAN+rVV10 by our DFT code, on a shifted 2×2×2 mesh, with the ions' part from the harmonic modes at Γ. One soft mode can dominate that part in a cell.", "known_error": "These weren't themselves checked against measurements. In 356 oxide cells both constants were a median 2% above those of a method in VASP, whose static constant erred by about 25% against measured oxides. That one was 1.6 to 1.8 times too high for five of nine films with much La or Zr, and only 0.4 to 0.6 of the four highest measured constants, those of Nb₂O₅, SrTa₂O₆, LaLuO₃ and a bismuth borate.", "electronic_dielectric_constant": 3.39, "static_dielectric_constant": 12.5, "mean_born_charges_e": {"O": -2.15, "Si": 3.64, "Ta": 5.56, "Zr": 4.94}}, "run_times": ["r²SCAN+rVV10 relaxation, perturbation theory with a field and Allen–Feldman sums in our DFT code (104 atoms): 693 s on 16 vCPUs (AMD EPYC)."]}